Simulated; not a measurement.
{"formula": "CoCr4Te8", "space_group": "P-3m1", "property": "magnetocrystalline anisotropy and orbital moments", "method": {"name": "r²SCAN with spin–orbit coupling, in the projected form, by second variation, summed by tetrahedra, without the spins' canting", "program": "dft", "known_error": "On 20 ferromagnetic metals in our tests, given their measured structures and orders, it had the measured easy direction for 16 and the anisotropy constant within a factor of two for 10, but another order can reverse its sign. r²SCAN has no unique form for spins that can tilt. On 60 random magnets with small cells, in the DFT code but with smearing, older PAW data and coarser k-meshes, the spin–orbit part in its multicollinear form, which we trust less, differed from the projected form's by a median of 21%, and had the other sign for 6."}, "notes": ["The anisotropy field is 2K/M, the magnetic hardness is √(K/μ₀M²), and the bound on the energy product is for a coercivity as large as that field.", "The anisotropy is for 0 K, and includes the dipolar energy. We haven't tested the orbital moments against measurements.", "An element's sites are numbered as they come in the structure.", "The remaining notes are on the crystal's structure and ground state.", "r²SCAN can give a metal moments that are too large, or that the real one lacks, and can choose the wrong order."], "values": {"anisotropy_constant_MJ_per_m3": 0.98, "anisotropy_energy_meV_per_magnetic_atom": 0.4, "easy_axis": "c", "direction_is_clear_of_the_k_point_error": true, "anisotropy_field_T": 5.9, "magnetic_hardness_parameter": 2.68, "bound_on_the_energy_product_kJ_per_m3": 34, "spin_magnetisation_T": 0.41, "orbital_moments_μB": {"spins along c": {"Co": 0.019, "Cr1": 0.003, "Cr2": 0.019, "Te1": 0.029, "Te2": 0.027}, "spins along a": {"Co": 0.018, "Cr1": 0.032, "Cr2": 0.01, "Te1": 0.018, "Te2": 0.021}}}, "structure": {"cell": {"a": 7.936, "c": 5.998}, "sites": [["Co", "1a", 0, 0, 0], ["Cr", "1b", 0, 0, 0.5], ["Cr", "3e", 0.5, 0, 0], ["Te", "2d", "1/3", "2/3", 0.2487], ["Te", "6i", 0.162, 0.838, 0.7643]], "relaxed_in": "r²SCAN", "starting_structure": "a calculated one, made by putting other elements into a structure from the Materials Project or the Crystallography Open Database and relaxing it with the learned potential PET-OMat"}, "ground_state": {"method": "r²SCAN", "program": "dft", "energy_above_hull_meV_per_atom": 38, "magnetic_order": "ferromagnetic"}, "notes_on_the_results": {"notes": ["Spin–orbit coupling is added to the collinear state by second variation. In r²SCAN the spin moments within atomic spheres are Co 0.73, Cr1 3.17, Cr2 3.10, Te1 −0.19, Te2 −0.20 μB. The magnetic atoms are taken to be those of Co, Cr1 and Cr2.", "The easy axis is c. Spins at right angles to it, along a, cost 0.400 meV per magnetic atom more, so K = 0.98 MJ/m³, to within about 0.11 from the k-points and how they are summed.", "In meV per magnetic atom, the energy along a less that along c is made of +0.343 from spin–orbit coupling in second variation with smearing, +0.063 from removing the smearing and −0.007 from the dipolar fields between the atoms (without a sample's shape). Half the change in each element's spin–orbit energy is Co −0.025, Cr +0.043, Te +0.872. That splits what two elements cause together equally between them, and would add up to the first part if second order were exact. Here the shares add up to +0.890, which is far from it, so they are at best a rough guide to which element causes the anisotropy.", "Orbital moments are means over a site's atoms, projected on orthogonalised (Löwdin) atomic orbitals, in second variation, and positive where parallel to the atom's spin.", "The dipolar part is summed over the spin density of the run without spin–orbit coupling. It leaves out each atom's field on itself, taking an atom to be all the points that lie nearest to it.", "In its projected form, r²SCAN sees the spin density only along the direction that is being tested, so a tilt of the spins away from that direction has no exchange field. Symmetry lets the spins cant when they lie along some of these directions. The projected form leaves out the energy of that canting, which can exceed the whole anisotropy, and reverse its sign.", "By the DFT code's own check, second variation's spin–orbit part may be off even in sign, through terms of higher order in the coupling or too coarse a k-mesh.", "The finest k-mesh has 3,888 points. The directions' energies are summed on it by tetrahedra, which have no smearing but converge more slowly with the k-mesh. The density, the spin and orbital moments and the elements' shares have a Gaussian smearing of 0.1 eV. The PAW data and the cutoff, of 561 eV, are the defaults of the DFT code."]}, "run_times": {"this_property": ["r²SCAN single point (13 atoms, 144 k-points, spin-polarised): 34 s on 8 vCPUs (Intel Xeon).", "NumPy and SciPy, dipolar sum over the spin density: 11 s on 8 vCPUs (Intel Xeon).", "r²SCAN single point with force-theorem magnetic anisotropy, continued from the converged state, 2 runs (13 atoms, 144 k-points, spin-polarised): 3.5 min (1,152-point k-mesh for the non-self-consistent bands) and 6.8 min (3,888-point k-mesh for the non-self-consistent bands) on 8 vCPUs (Intel Xeon).", "Together these used 88 vCPU-minutes."]}}